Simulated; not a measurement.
{"formula": "CuF", "space_group": "F-43m", "property": "relaxed structure and ground state", "method": {"name": "OFR2", "program": "VASP 6.6.1", "in_general": "The crystal is relaxed with density functional theory in VASP, a plane-wave PAW code, using OFR2, a meta-GGA functional that takes the density's Laplacian in place of the orbitals' kinetic energy, with spin. DFT starts from a learned potential's guess (PET-MAD or PET-OMat) where that lies near the starting structure, and from the starting structure too where the guess goes far. A few collinear magnetic orders are tried wherever a moment survives, and the relaxation keeps the starting symmetry unless such an order lowers it. All this is at 0 K, for perfectly ordered crystals, without zero-point energy, spin–orbit coupling, a Hubbard U or long-range dispersion forces. VASP gives the energies, forces and stresses, and our own optimiser moves the atoms and the cell, with the stress corrected for the finite cutoff. In our tests 14 of 17 magnets with up to four atoms gave a result, for 4 to 38 core-hours each, and most larger ones hadn't after three hours on 16 CPUs. Its stress missed its energy's slope by enough to move the volumes of elemental H, Mn and Fe by 4 to 5%, and its forces on Zr were noisy by up to 0.08 eV/Å. Two elements that it doesn't take here converged in it to energies that seem too low by over 0.1 eV per atom, and a compound could do the same.", "caveats": ["The ground state's runs didn't search the filling of the open d or f shell, so a state of lower energy, perhaps with a gap, may have been missed.", "In our tests this functional took one or more elements, which it isn't run on, to energies that seem too low by over 0.1 eV per atom. A compound could do the same.", "This zinc-blende CuF rests on an early report, and its existence is doubted."]}, "values": {"volume_Å3_per_atom": 13.4, "density_g_per_cm3": 5.12, "formation_energy_eV_per_atom": -0.734, "band_gap_eV": 0.0, "magnetic_order": "ferromagnetic", "net_spin_moment_μB_per_formula_unit": 0.07, "largest_atomic_spin_moment_μB": 0.06}, "structure": {"cell": {"a": 4.75}, "sites": [["Cu", "4a", 0, 0, 0], ["F", "4c", 0.25, 0.25, 0.25]], "relaxed_in": "OFR2", "starting_structure": "a calculated one from the Materials Project", "before_relaxation": {"space_group": "F-43m", "cell": {"a": 4.847}, "sites": [["Cu", "4a", 0, 0, 0], ["F", "4c", 0.25, 0.25, 0.25]]}}, "notes_on_the_results": {"notes": ["Relaxed CuF: space group F-43m, 2 atoms in the primitive cell, 13.40 Å³ per atom, 5.12 g/cm³", "Neighbours: Cu has 4 F at 2.06 Å [CuF₄ tetrahedron]. F has 4 Cu at 2.06 Å. The shortest Cu–Cu distance is 3.36 Å.", "Formation energy: −0.734 eV per atom, from fcc Cu (space group Fm-3m) and F₂ molecules.", "Magnetism: ferromagnetic, with a net moment of 0.07 μB per formula unit (μ₀M = 0.031 T). The moments within atomic spheres, whose radii are about 0.4 of each atom's shortest bond and so grow with it, are Cu 0.06 μB.", "This is the lowest state found from four collinear starts.", "Band gap (OFR2): none, so it is a metal. The density of states at the Fermi level, averaged over about 0.1 eV, is 0.72 per eV per atom. Its spin polarisation is 47%, in favour of the minority spin."]}, "run_times": {"this_calculation": ["The learned potential PET-MAD, first guess at the structure, which DFT may not use (2 atoms): 13 s on 4 vCPUs (Intel Xeon).", "VASP, OFR2 single point, 6 runs (light settings): from 16 s (2 atoms, 8×8×8 k-mesh) to 58 s (2 atoms, 8×8×8 k-mesh, spin-polarised) on 4 vCPUs, summing to 3.0 min.", "The learned potential PET-OMat, finite-difference Hessian to precondition DFT's relaxation, 2 runs (2 atoms): 8 to 10 s each on 4 vCPUs.", "VASP, OFR2 relaxation (2 atoms, 12×12×12 k-mesh, spin-polarised, 2 steps): 3.5 min on 4 vCPUs (AMD EPYC).", "VASP, OFR2 relaxation (2 atoms, 16×16×16 k-mesh, spin-polarised, 4 steps): 3.4 min on 16 vCPUs (AMD EPYC).", "VASP, OFR2 single point with band energies (2 atoms, 16×16×16 k-mesh, bands at 145 k-points, spin-polarised): 85 s on 16 vCPUs (AMD EPYC).", "Together these used 1.7 vCPU-hours."]}}